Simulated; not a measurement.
{"formula": "La3SeS3", "space_group": "R-3", "property": "optical response and colour of a metal", "method": {"name": "r²SCAN+rVV10", "program": "dft", "known_error": "In our tests on 21 metals, its reflectance near 633 nm missed the measured one by 4 percentage points in the median, but by 19 to 28 in copper, TiN and AuAl₂, and in an earlier test by 38 in VN."}, "notes": ["The spectrum is that of independent particles, without local fields or spin–orbit coupling. The free electrons' damping isn't calculated, but taken as 0.1 eV. The transitions between bands are smeared by 0.1 eV, and their lifetimes, which would smooth peaks and dips, are left out.", "A reflectance is a flat surface's at normal incidence, and the colour is that of its mirror reflection in daylight. They and ε are means over polarisations. The film is free-standing and has that mean ε, and the sunlight is AM1.5G. The sphere is far smaller than the wavelength, and a value for a range is a mean over photon energy.", "r²SCAN+rVV10 misplaces the f levels of La, so the transitions from or to them are unreliable.", "The lowest plasmon is taken as the first energy at which ε₁ rises through zero with an ε₂ under 2, or under 5 if that zero is sharp. The strongest peak of energy loss can lie far higher."], "structure": {"cell": {"a": 8.684, "c": 17.657}, "sites": [["La", "18f", 0.0056, 0.3658, 0.4203], ["Se", "6c", 0, 0, 0.1672], ["S", "18f", 0.0057, 0.2925, 0.5906]], "relaxed_in": "r²SCAN+rVV10", "starting_structure": "a calculated one from the Alexandria database"}, "values": {"unscreened_plasma_energy_of_free_electrons_eV": 1.99, "least_unscreened_plasma_energy_over_polarisations_eV": 1.8, "polarisation_of_plasmon_and_onset": "along c", "lowest_plasmon_eV": 1.29, "interband_onset_eV": null, "width_of_clear_window_above_plasmon_eV": 0.0, "reflectance_percent": {"450 nm": 22, "550 nm": 19, "633 nm": 17, "650 nm": 16}, "permittivity_at_633_nm": {"ε1": 5.5, "ε2": 1.1}, "interband_ε2": {"0.5 eV": 9.1, "0.75 eV": 6.5, "1 eV": 3.0, "1.25 eV": 3.0, "1.5 eV": 1.6, "2 eV": 1.1, "3 eV": 2.1, "5 eV": 8.1}, "colour_CIELAB": {"L*": 50, "a*": -1, "b*": -6, "C*": 6}, "sunlight_absorbed_by_an_opaque_piece_percent": 77, "daylight_through_a_10_nm_film_percent": 81, "width_of_hyperbolic_range_eV": 0.0, "absorption_of_a_small_sphere_in_water_um2_per_um3": {"400 to 700 nm": 4.2, "700 to 1350 nm": 9.8}, "mean_interband_ε2_from_800_to_2500_nm": 4.4}, "ground_state": {"method": "r²SCAN+rVV10", "program": "dft", "energy_above_hull_meV_per_atom": 76, "magnetic_order": "none"}, "notes_on_the_results": {"notes": ["The free electrons' plasma energy is 1.99 eV (1.8 across c and 2.3 along c). The plasmon is given for light polarised along c, where the crystal conducts best. With the transitions between bands, the lowest plasmon lies at 1.29 eV, where that polarisation's ε₁ rises through zero and ε₂, with the free electrons' part, is 1.9. By axis, the lowest plasmons are: none under 8 eV (a zero at 0.86 eV is too damped) across c and 1.29 eV along c.", "Up to 8 eV, the mean ε₂ of the transitions between bands has a local peak of 9.6 at 5.5 eV. For light polarised along c, the ε₂ of the transitions between bands is already over 1 at 0.3 eV, the lowest energy that is looked at, so no onset is given. But it falls under 1 higher up. Counting only energies below 5 eV, it stays there longest from 1.56 eV, and that stretch ends at 1.89 eV. It is over 1 at the plasmon, so no clear window, in which it would stay under 1, opens there.", "Between 0.5 and 5 eV, a small sphere of it in water absorbs with its most prominent peak at 1.04 eV, where its cross-section for each volume is 17 μm² per μm³ and ε is −3.2 + 3.0i for the polarisation that absorbs most. By 5 eV that cross-section has risen further, to 26. The sphere's plasmon needs ε₁ near −3.5 and a small ε₂.", "From 6.62 eV to 7.32 eV, ε₁ is negative for one polarisation and positive for another, and that is the widest of several such stretches. But to count as hyperbolic it has to be larger in size than ε₂ in both, and no such range is 0.05 eV wide. Within that stretch it comes nearest at 6.86 eV, where ε is −0.73 + 7.4i across c and 0.71 + 7.0i along c."]}, "run_times": {"this_property": ["r²SCAN+rVV10 single point with independent-particle optics (14 atoms, 162 k-points, 245 bands, k·p interpolation between the k-points): 67 s on 16 vCPUs (AMD EPYC)."]}}